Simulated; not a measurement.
{"formula": "CaFe2CmO6", "space_group": "P-1", "property": "band gap", "method": {"name": "HSE06, without phonons or spin–orbit coupling", "program": "dft", "known_error": "We have no test on such magnets, and in our tests on four magnetic dioxides of actinides HSE06 missed the measured gap by 0.3 eV on average."}, "notes": ["Whether the gap is direct is judged in the zone of the magnetic cell, which is twice as large as the crystal's primitive cell and folds its bands.", "HSE06 can hold up moments and open a false gap in a compound that is really a metal, as many with one d electron or a mixed valence are.", "HSE06 with spin–orbit coupling isn't set up here for magnets.", "The remaining notes are on the crystal's structure and ground state.", "Nearly all the compounds of Cm from which the hull is built are copies of like elements' compounds, so a missing competing phase is likelier than usual.", "The ground state's band edges weren't searched for again with spin–orbit coupling, so its gap with that may be too wide. The ground state's two gaps alone don't show whether spin–orbit coupling has inverted the bands.", "r²SCAN+U can choose the wrong magnetic order, or give one to a crystal that really has none."], "values": {"band_gap_eV": 0.89, "gap_type": "indirect", "least_direct_gap_eV": 1.0, "band_gap_with_spin_orbit_eV": null, "sizes_of_the_largest_moments_within_atomic_spheres_μB": {"Cm": 6.43, "Fe": 3.9}}, "structure": {"cell": {"a": 5.4, "b": 5.529, "c": 7.591, "alpha": 89.49, "beta": 90.24, "gamma": 91.6}, "sites": [["Ca", "2i", 0.0151, 0.55, 0.2491], ["Fe", "1a", 0, 0, 0], ["Fe", "1b", 0, 0, 0.5], ["Fe", "1e", 0.5, 0.5, 0], ["Fe", "1h", 0.5, 0.5, 0.5], ["Cm", "2i", 0.49, 0.0521, 0.2502], ["O", "2i", 0.0838, 0.0249, 0.7446], ["O", "2i", 0.2069, 0.2807, 0.4504], ["O", "2i", 0.2177, 0.2954, 0.0466], ["O", "2i", 0.2899, 0.8026, 0.0406], ["O", "2i", 0.3009, 0.7875, 0.4587], ["O", "2i", 0.4147, 0.5178, 0.7558]], "relaxed_in": "r²SCAN+U (U = 2.5 eV on Fe)", "starting_structure": "a guess, made by putting other elements into another crystal's structure, with its cell estimated from like compounds, by learned potentials and a fit to DFT's volumes"}, "ground_state": {"method": "r²SCAN+U", "program": "dft", "energy_above_hull_meV_per_atom": 2, "band_gap_eV": 0.09, "band_gap_with_spin_orbit_eV": 0.05, "magnetic_order": "antiferromagnetic"}, "run_times": {"this_property": ["HSE06 single point, 2 runs (40 atoms, 16 k-points, spin-polarised): 16 to 18 min each on 16 vCPUs (Intel Xeon).", "PBEsol+U single point, 2 runs (40 atoms, 8 k-points, spin-polarised): 47 to 59 s each on 4 vCPUs (Intel Xeon).", "PBEsol+U search for the lowest filling of the orbitals (40 atoms, 8 k-points, spin-polarised, light settings): 1.9 min on 4 vCPUs (Intel Xeon).", "HSE06 single point with band energies (40 atoms, 16 k-points, bands at 7 k-points, spin-polarised): 14 min on 32 vCPUs (Intel Xeon).", "Together these used 17 vCPU-hours."]}}